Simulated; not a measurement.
{"formula": "InGa5Sn", "space_group": "P4/mmm", "property": "Mössbauer parameters", "of": {"nucleus": "119Sn"}, "method": {"name": "r²SCAN", "program": "dft", "known_error": "In our tests its isomer shifts missed 27 measured ones by 0.12 mm/s on average, and its splittings were typically a quarter off, and too large for tin(II)."}, "notes": ["The parameters are for atoms at rest. Velocities are for the γ ray of 23.87 keV. The splitting has the sign of eQVzz, for the excited level's tabulated quadrupole moment Q of −132 mb (Stone, IAEA, INDC(NDS)-0833, 2021).", "The isomer shift is against CaSnO₃ or SnO₂, from the density at the nucleus by a straight line that is fitted to the measured shifts of 27 sites. How well it ranks similar crystals hasn't been tested.", "Spin–orbit coupling is left out, which can move the gradients at and beside In and Sn. In our tests it moved some heavy elements' by next to nothing, and Bi's in Bi₂Se₃ by over half.", "The remaining notes are on the crystal's structure and ground state.", "r²SCAN puts grey tin, the reference for Sn, about 0.1 eV per atom too far below white tin, the metal (against the real difference in Mehl et al., arXiv:2010.07168). So a metal's formation energy can be about 0.1 eV too high for each Sn atom, as our fit to measured intermetallics also finds, with a wide scatter. That changes its energy above the hull only where elemental Sn is a competing phase."], "caution": "Some of these results are doubtful; see the notes after them.", "structure": {"cell": {"a": 4.048, "c": 9.131}, "sites": [["In", "1a", 0, 0, 0], ["Ga", "1c", 0.5, 0.5, 0], ["Ga", "4i", 0, 0.5, 0.2631], ["Sn", "1d", 0.5, 0.5, 0.5]], "relaxed_in": "r²SCAN", "starting_structure": "a calculated one from the Alexandria database"}, "values": {"sites": {"Sn": {"isomer_shift_mm_per_s": 2.6, "quadrupole_splitting_mm_per_s": -0.02}}}, "ground_state": {"method": "r²SCAN", "program": "dft", "energy_above_hull_meV_per_atom": 169, "magnetic_order": "none"}, "notes_on_the_results": {"notes": ["At Sn, a coarser mesh of k-points changes the quadrupole splitting by 0.02 mm/s.", "So its gradient, in 10²¹ V/m², isn't given as a value: Vzz = +0.21 along c and η = 0.", "By Löwdin's projections, Sn's valence shell holds 1.43 s and 2.25 p electrons, of which the p orbital along the axis of Vzz holds 0.73 electrons, and the two across it 0.76 each on average. These counts move charge from anions to cations, so they compare only between sites with like neighbours, and to about 0.03 electron. In our tests an imbalance of under 0.2 electron followed the gradient poorly. In a few test crystals an s electron was worth about +3.6 mm/s of shift, and a p electron −0.4."]}, "run_times": {"this_property": ["r²SCAN single point with electric field gradients (7 atoms, 2,700 k-points): 9 s on 16 vCPUs (AMD EPYC).", "r²SCAN single point with electric field gradients (7 atoms, 1,210 k-points): 16 s on 4 vCPUs (AMD EPYC).", "r²SCAN single point (7 atoms, 576 k-points): 21 s on 4 vCPUs (AMD EPYC).", "Together these used 4.9 vCPU-minutes."]}}